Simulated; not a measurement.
{"formula": "Cd5V3O(PO4)6", "space_group": "C2/c", "property": "relaxed structure and formation energy", "method": {"name": "r²SCAN+U (U = 1 eV on V)", "program": "dft", "known_error": "On oxides and halides with a U in our tests, it missed measured formation enthalpies by 0.03 eV per atom and volumes by 1% on average. Its competing phases and elements may have used any of our builds. Put on one zero, their energies agreed within 0.13 meV per atom in nine of ten, but about one magnetic run in fifty ended in another state."}, "notes": ["A learned potential took the relaxation's first steps, and DFT finished it. No distortion of lower symmetry was looked for, except any that an order of spins or orbitals brings, so the crystal may be unstable against one.", "The hull is built from a list of measured and predicted phases of these elements, in the same method. Most of those were relaxed by a learned potential and then loosely by DFT, which in a few left the potential's cell as it was.", "The energies of the metals with a U, and of O₂, F₂ and Cl₂, each have a shift that is fitted to measured formation enthalpies.", "A label such as Cd1 counts that element's sites, in the structure's order.", "The formation energy is relative to hcp Cd, V's fitted energy, black P (measured enthalpies usually start from red P or else from white P, which lies higher) and O₂'s fitted energy.", "Our list of phases has no other structure of this formula, so none was compared.", "In our tests on oxides, the gap in r²SCAN with a U missed measured ones by 0.5 eV on average, and was about as often too wide as too narrow.", "r²SCAN+U can choose the wrong magnetic order, or give one to a crystal that really has none."], "caution": "Some of these results are doubtful; see the notes after them.", "values": {"formation_energy_eV_per_atom": -2.326, "energy_above_hull_meV_per_atom": 0, "band_gap_eV": 1.66, "gap_is_direct": false, "least_direct_gap_eV": 1.69, "density_g_per_cm3": 4.59, "volume_Å3_per_atom": 12.07, "magnetic_order": "ferrimagnetic", "kind_of_order_is_decided_in_this_method": false, "net_moment_μB_per_formula_unit": 3.0, "dimensions_of_bonding": 3, "is_polar": false, "nearest_neighbours_Å": {"P–O": 1.52, "V–O": 1.6, "Cd–O": 2.23}, "neighbours": {"Cd1, Cd2 and Cd3": "6 O at 2.23 to 2.59 Å [more O from 2.93 Å]", "V1": "5 O (1 at 1.60, 2 at 1.95 and 2 at 1.99 Å) [VO₅ square pyramid]", "V2": "6 O at 1.90 to 2.15 Å [VO₆ octahedron, uneven bonds, angles 81 to 98°]", "P1, P2 and P3": "4 O at 1.52 to 1.58 Å", "O1": "1 V at 1.60 Å", "O2, O4, O5 and O11": "1 P at 1.52 to 1.56 Å and 2 Cd at 2.23 to 2.32 Å", "O3, O7, O8, O10 and O13": "1 P at 1.53 to 1.58 Å, 1 V at 1.95 to 2.08 Å (P–O–V 120 to 141°) and 1 Cd at 2.31 to 2.52 Å", "O6": "1 P at 1.55 Å, 1 V at 1.99 Å (P–O–V 125°) and 1 Cd at 2.59 Å", "O9": "1 P at 1.54 Å, 1 V at 2.15 Å and 1 Cd at 2.23 Å", "O12": "1 P at 1.52 Å and 1 V at 1.90 Å (P–O–V 148°)"}, "shortest_distances_of_other_pairs_Å": {"Cd–V": 3.44, "Cd–Cd": 3.85}, "lowest_mixture_of_other_formulas": [{"formula": "Cd3V4(PO4)6", "space_group": "P-1", "share_of_atoms": 0.593, "formation_energy_eV_per_atom": -2.427, "structure_is_from": "the Materials Project"}, {"formula": "Cd2P2O7", "space_group": "P-1", "share_of_atoms": 0.141, "formation_energy_eV_per_atom": -2.222, "structure_is_from": "the Materials Project"}, {"formula": "Cd2VO3(PO4)", "space_group": "P2_1", "share_of_atoms": 0.141, "formation_energy_eV_per_atom": -2.162, "structure_is_from": "the Materials Project"}, {"formula": "Cd3(PO4)2", "space_group": "P2_1/c", "share_of_atoms": 0.125, "formation_energy_eV_per_atom": -2.134, "structure_is_by_analogy": true}], "energy_above_that_mixture_meV_per_atom": -1}, "measured": ["Measured at an unlisted temperature: a = 16.861 Å, b = 4.710 Å, c = 24.160 Å and β = 103.07° (Journal of Solid State Chemistry, 1993; COD 1001568). The relaxed volume is 0.8% larger. In the measured cell, the relaxed fractional coordinates put every atom within 0.03 Å of its measured place.", "Measured: volume 11.98 Å³/atom (diffraction)."], "structure": {"cell": {"a": 16.913, "b": 4.726, "c": 24.192, "beta": 103.05}, "sites": [["Cd", "4a", 0, 0, 0], ["Cd", "8f", 0.0599, 0.4776, 0.3821], ["Cd", "8f", 0.1671, 0.4789, 0.2096], ["V", "4e", 0, 0.9414, 0.25], ["V", "8f", 0.231, 0.0077, 0.587], ["P", "8f", 0.0717, 0.0437, 0.6406], ["P", "8f", 0.1496, 0.4726, 0.0027], ["P", "8f", 0.1763, 0.0095, 0.3252], ["O", "4e", 0, 0.2799, 0.25], ["O", "8f", 0.0031, 0.1413, 0.592], ["O", "8f", 0.0628, 0.1952, 0.697], ["O", "8f", 0.0651, 0.2765, 0.1477], ["O", "8f", 0.0693, 0.375, 0.477], ["O", "8f", 0.095, 0.1561, 0.8118], ["O", "8f", 0.1338, 0.2054, 0.0358], ["O", "8f", 0.1561, 0.1401, 0.6356], ["O", "8f", 0.168, 0.2679, 0.3621], ["O", "8f", 0.1835, 0.3762, 0.951], ["O", "8f", 0.1996, 0.1105, 0.2697], ["O", "8f", 0.2107, 0.3402, 0.5422], ["O", "8f", 0.2449, 0.1885, 0.8537]], "relaxed_in": "r²SCAN+U (U = 1 eV on V)", "before_relaxation": {"source": "a measured one from the Crystallography Open Database", "space_group": "C2/c", "cell": {"a": 16.861, "b": 4.71, "c": 24.16, "beta": 103.07}, "sites": [["Cd", "4a", 0, 0, 0], ["Cd", "8f", 0.0598, 0.4763, 0.383], ["Cd", "8f", 0.1672, 0.4781, 0.2095], ["V", "4e", 0, 0.9395, 0.25], ["V", "8f", 0.2312, 0.0057, 0.587], ["P", "8f", 0.0718, 0.045, 0.6407], ["P", "8f", 0.15, 0.4724, 0.003], ["P", "8f", 0.1763, 0.0112, 0.3254], ["O", "4e", 0, 0.277, 0.25], ["O", "8f", 0.0032, 0.141, 0.5918], ["O", "8f", 0.0627, 0.197, 0.6967], ["O", "8f", 0.0644, 0.275, 0.1483], ["O", "8f", 0.0693, 0.375, 0.4779], ["O", "8f", 0.095, 0.153, 0.8118], ["O", "8f", 0.1347, 0.205, 0.0364], ["O", "8f", 0.1564, 0.14, 0.6356], ["O", "8f", 0.1681, 0.271, 0.3622], ["O", "8f", 0.1834, 0.3758, 0.9512], ["O", "8f", 0.1995, 0.112, 0.27], ["O", "8f", 0.2109, 0.3382, 0.5421], ["O", "8f", 0.2452, 0.1861, 0.8538]]}}, "notes_on_the_results": {"notes": ["The lowest orders that were compared lie within 1 meV per magnetic atom of each other, so in this method the crystal would order only below about 10 K, if at all, unless other pairs of spins couple more strongly.", "Through its 6 O, Cd1 shares corners with 4 Cd (Cd–O–Cd 119 to 126°), 2 V and 6 P. Through its 6 O, Cd2 shares edges with 1 V and 1 P, and corners with 3 Cd (Cd–O–Cd 119 to 126°), 1 V and 4 P. Through its 6 O, Cd3 shares edges with 2 P, and corners with 3 Cd (Cd–O–Cd 116 to 124°), 3 V and 2 P. Through its 5 O, V1 shares corners with 4 Cd and 4 P. Through its 6 O, V2 shares an edge with 1 Cd, and corners with 3 Cd and 6 P. Through its 4 O, P1 shares an edge with 1 Cd, and corners with 4 Cd and 2 V. Through its 4 O, P2 shares an edge with 1 Cd, and corners with 2 Cd and 3 V. Through its 4 O, P3 shares an edge with 1 Cd, and corners with 3 Cd and 3 V.", "The relaxed crystal is itself among the listed phases, one from the Materials Project, and the Materials Project or the COD lists a sample in its space group.", "The magnetic order is undecided, since the lowest states are too close to rank with confidence.", "The gap depends on the order: in r²SCAN+U and on the same k-points, another state, with opposed spins and no net moment, has a gap that is 0.11 eV wider.", "Occupations of the d shells' natural orbitals, out of 1 for each spin, with U = 1 eV on V: V1, majority 0.99, 0.37, 0.29, 0.28, 0.24 and minority 0.31, 0.23 × 2, 0.22, 0.08; V2, majority 0.99 × 2, 0.24, 0.19, 0.14 and minority 0.21, 0.18, 0.10, 0.07, 0.05.", "The electrons with a U may settle in several states, and this is the lowest that a search found in this cell.", "The band gap is indirect, from a point near k = (0.44, 0.07, −0.22) to the zone-boundary point k = (0.5, 0.5, −0.5). Both edges of the gap belong to the majority spin. The least direct gap within one spin lies at a point near k = (0.22, 0.1, 0.06). Here k is in the reciprocal axes of the conventional cell."]}, "run_times": {"relaxation_and_ground_state": ["The learned potential PET-OMat, first guess at the structure, which DFT may not use (78 atoms): 19 s on 4 vCPUs (AMD EPYC).", "r²SCAN+U single point, 25 runs: from 13 s (78 atoms, 12 k-points, light settings) to 9.7 min (156 atoms, 32 k-points, spin-polarised) on 16 vCPUs, summing to 29 min.", "r²SCAN+U search for the lowest filling of the orbitals, 2 runs (78 atoms, 5 k-points, spin-polarised, light settings): 74 s to 6.6 min each on 16 vCPUs.", "r²SCAN+U relaxation (78 atoms, 12 k-points, spin-polarised, 7 steps): 58 s on 16 vCPUs (AMD EPYC).", "r²SCAN+U single point with band energies, 2 runs (78 atoms, 64 k-points, spin-polarised): 1.7 min (bands at 46 k-points) and 3.0 min (bands at 42 k-points) on 16 vCPUs.", "Together these used 11 vCPU-hours."]}}